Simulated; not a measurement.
{"formula": "NaTlNpCl5", "space_group": "C2/c", "property": "relaxed structure and formation energy", "method": {"name": "r²SCAN+U (U = 1 eV on Np)", "program": "dft", "known_error": "On 18 oxides and halides of Np and Pu in our tests, each left out of the fit of its elements' energies, it missed measured formation enthalpies by 0.04 eV per atom on average, but, partly against estimated enthalpies, it put some halides 0.05 to 0.27 too low."}, "notes": ["A learned potential took the relaxation's first steps, and DFT finished it. No distortion of lower symmetry was looked for, except any that an order of spins or orbitals brings, so the crystal may be unstable against one.", "The values with spin–orbit coupling rest on a further run, with no atom moved and the spins started along c. All the others leave it out.", "The hull is built from a list of measured and predicted phases of these elements, in the same method. Most of those were relaxed by a learned potential and then loosely by DFT, which in a few left the potential's cell as it was.", "The energies of the metals with a U, and of O₂, F₂ and Cl₂, each have a shift that is fitted to measured formation enthalpies.", "In our tests on halides, partly against estimated enthalpies, the method favoured trivalent Np too much, by up to 0.25 eV per atom, which bears on the energy above the hull.", "A label such as Cl1 counts that element's sites, in the structure's order.", "The formation energy is relative to bcc Na, hcp Tl, Np's fitted energy and Cl₂'s fitted energy.", "Our list of phases has no other structure of this formula, so none was compared.", "The moments on neptunium are the spins alone, without the orbital moment, which opposes the spin and is usually as large or larger. The real moments on neptunium, and their order, may be quite different, or they may vanish.", "Neptunium has no stable isotope, so this crystal is radioactive.", "The formation energy isn't corrected for spin–orbit coupling.", "In our tests on NpO₂ and PuO₂, the gap in r²SCAN+U was 0.9 to 1.4 eV too narrow (against the measured gaps in McCleskey et al., J. Appl. Phys. 113, 013515, 2013).", "With spin–orbit coupling a gap in r²SCAN+U is usually too narrow, so it needn't be nearer the real one than the gap without.", "r²SCAN+U can choose the wrong magnetic order, or give one to a crystal that really has none."], "caution": "Some of these results are doubtful; see the notes after them.", "values": {"formation_energy_eV_per_atom": -1.98, "energy_above_hull_meV_per_atom": 81, "band_gap_eV": 2.69, "gap_is_direct": true, "least_direct_gap_eV": 2.69, "density_g_per_cm3": 4.03, "volume_Å3_per_atom": 33.04, "magnetic_order": "ferromagnetic", "kind_of_order_is_decided_in_this_method": false, "net_moment_μB_per_formula_unit": 4.0, "band_gap_with_spin_orbit_eV": 2.36, "dimensions_of_bonding": 3, "is_polar": false, "nearest_neighbours_Å": {"Na–Cl": 2.64, "Np–Cl": 2.74, "Tl–Cl": 3.16}, "neighbours": {"Na": "4 Cl (2 at 2.64 and 2 at 2.67 Å) [NaCl₄ tetrahedron, angles 99 to 122°]", "Tl": "5 Cl (2 at 3.16, 2 at 3.31 and 1 at 3.37 Å) [2 more Cl at 3.94 Å]", "Np": "6 Cl (2 at 2.74, 2 at 2.75 and 2 at 2.78 Å) [NpCl₆ octahedron, angles 82 to 98°]", "Cl1": "2 Np at 2.78 Å (127° apart) and 1 Tl at 3.37 Å", "Cl2": "1 Na at 2.64 Å, 1 Np at 2.74 Å and 1 Tl at 3.16 Å", "Cl3": "1 Na at 2.67 Å, 1 Np at 2.75 Å and 1 Tl at 3.31 Å"}, "lowest_mixture_of_other_formulas": [{"formula": "Tl2NpCl5", "space_group": "Pnma", "share_of_atoms": 0.5, "formation_energy_eV_per_atom": -1.848, "structure_is_from": "Alexandria"}, {"formula": "NaCl", "space_group": "Fm-3m", "share_of_atoms": 0.25, "formation_energy_eV_per_atom": -2.086, "structure_is_from": "the Materials Project"}, {"formula": "NpCl3", "space_group": "P6_3/m", "share_of_atoms": 0.25, "formation_energy_eV_per_atom": -2.461, "structure_is_from": "the Materials Project"}], "energy_above_that_mixture_meV_per_atom": 81}, "structure": {"cell": {"a": 8.78, "b": 12.819, "c": 9.981, "beta": 109.74}, "sites": [["Na", "4e", 0, 0.3213, 0.25], ["Tl", "4e", 0, 0.6408, 0.25], ["Np", "4a", 0, 0, 0], ["Cl", "4e", 0, 0.9037, 0.25], ["Cl", "8f", 0.1253, 0.1882, 0.1148], ["Cl", "8f", 0.1838, 0.445, 0.4569]], "relaxed_in": "r²SCAN+U (U = 1 eV on Np)", "before_relaxation": {"source": "a calculated one from the Alexandria database", "space_group": "C2/c", "cell": {"a": 8.944, "b": 12.998, "c": 10.176, "beta": 111.72}, "sites": [["Na", "4e", 0, 0.3161, 0.25], ["Tl", "4e", 0, 0.645, 0.25], ["Np", "4a", 0, 0, 0], ["Cl", "4e", 0, 0.9147, 0.25], ["Cl", "8f", 0.118, 0.1881, 0.1078], ["Cl", "8f", 0.1864, 0.4485, 0.4452]]}}, "notes_on_the_results": {"notes": ["Through its 4 Cl, Na shares an edge with 1 Tl, and corners with 2 Tl and 4 Np. Through its 5 Cl, Tl shares edges with 1 Na and 2 Np, and corners with 2 Na and 2 Np. Through its 6 Cl, Np shares edges with 2 Tl, and corners with 4 Na, 2 Tl and 2 Np (Np–Cl–Np 127°).", "The magnetic order is undecided, since the lowest states are too close to rank with confidence.", "Occupations of the f shells' natural orbitals, out of 1 for each spin, with U = 1 eV on Np: Np, majority 1.00 × 4, 0.04 × 2, 0.01 and minority 0.04 × 2, 0.03, 0.01 × 3, 0.00. These 5f orbitals are found without spin–orbit coupling, which would mix them, so the real states are combinations of them.", "The electrons with a U may settle in several states, and this is the lowest that a search found in this cell.", "The band gap is direct, at Γ. Both edges of the gap belong to the majority spin. The conduction bands are as low at a point near k = (0.17, 0, −0.17), to within 0.01 eV. Here k is in the reciprocal axes of the conventional cell."]}, "run_times": {"relaxation_and_ground_state": ["The learned potential PET-OMat, first guess at the structure, which DFT may not use (16 atoms): 10 s on 4 vCPUs (AMD EPYC).", "r²SCAN+U single point, 9 runs (16 atoms, spin-polarised): from 15 s (12 k-points, light settings) to 4.7 min (3×3×3 k-mesh) on 4 vCPUs (AMD EPYC), summing to 8.8 min.", "r²SCAN+U single point, 6 runs (spin-polarised, light settings): from 17 s (16 atoms, 3×3×3 k-mesh) to 36 s (32 atoms, 12 k-points) on 16 vCPUs (AMD EPYC), summing to 2.8 min.", "r²SCAN+U search for the lowest filling of the orbitals, 2 runs (16 atoms, 9 k-points, spin-polarised, light settings): 23 s to 2.3 min each on 4 vCPUs (AMD EPYC).", "r²SCAN+U relaxation, 4 runs (spin-polarised): from 90 s (16 atoms, 84 k-points, 2 steps) to 2.4 min (16 atoms, 3×3×3 k-mesh, 13 steps) on 16 vCPUs (AMD EPYC), summing to 8.2 min.", "r²SCAN+U single point with band energies, 3 runs (16 atoms, spin-polarised): from 17 s (16 k-points, bands at 14 k-points) to 46 s (96 k-points, bands at 52 k-points) on 16 vCPUs (AMD EPYC), summing to 98 s.", "r²SCAN+U+SOC single point with band energies, 2 runs (16 atoms, 16 k-points): 1.7 min (bands at 14 k-points) and 8.5 min (with a search for the band edges over many further k-points) on 16 vCPUs (AMD EPYC).", "Together these used 6.9 vCPU-hours."]}}